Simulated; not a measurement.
{"formula": "Ca4PbSn", "space_group": "P4/mmm", "property": "band gap", "method": {"name": "HSE06, without phonons or spin–orbit coupling, but for the values that name the coupling", "program": "dft", "known_error": "In our tests on 56 compounds of Tl, Pb or Bi, HSE06 without spin–orbit coupling missed the measured gap by 0.5 eV on average, and was usually too wide."}, "notes": ["The change that spin–orbit coupling makes to the gap is from HSE06 made self-consistent with it.", "In our tests on 16 gaps under 4 eV, HSE06 with the coupling was 0.2 eV narrower than measured on average, and it can be 1 eV narrower in an ionic crystal.", "The remaining notes are on the crystal's structure and ground state.", "The ground state's two gaps alone don't show whether spin–orbit coupling has inverted the bands."], "structure": {"cell": {"a": 5.35, "c": 7.566}, "sites": [["Ca", "4i", 0, 0.5, 0.2509], ["Pb", "1a", 0, 0, 0], ["Sn", "1d", 0.5, 0.5, 0.5]], "relaxed_in": "r²SCAN", "starting_structure": "a calculated one from the Alexandria database"}, "values": {"band_gap_eV": 0.93, "gap_type": "indirect", "valence_top_at": "R", "conduction_bottom_at": "M", "least_direct_gap_eV": 1.13, "least_direct_gap_at": "M", "band_gap_with_spin_orbit_eV": 0.64, "least_direct_gap_with_spin_orbit_eV": 0.82}, "ground_state": {"method": "r²SCAN", "program": "dft", "energy_above_hull_meV_per_atom": 14, "band_gap_eV": 0.8, "band_gap_with_spin_orbit_eV": 0.54, "magnetic_order": "none"}, "run_times": {"this_property": ["HSE06 single point (6 atoms, 64 k-points): 10 s on 16 vCPUs (Intel Xeon).", "HSE06+SOC single point (6 atoms, 64 k-points): 81 s on 16 vCPUs (Intel Xeon).", "Together these used 24 vCPU-minutes."]}}